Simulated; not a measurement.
{"formula": "BeV2O6", "space_group": "C2/c", "property": "spin–orbit splittings at the band edges", "method": {"name": "r²SCAN with spin–orbit coupling", "program": "dft", "known_error": "In our tests on 11 semiconductors with no atom heavier than tellurium, r²SCAN's split-off energies were typically 5% under the measured ones (in Carrier and Wei, arXiv:cond-mat/0403409), while its gaps are usually too narrow, and its spin splittings have had only one test against measurement (Sakano et al., arXiv:1205.3005)."}, "notes": ["The bands, and so the gap, were made self-consistent with spin–orbit coupling, with no atom moved.", "The crystal has an inversion, which with time reversal keeps every level twofold, so no band's spins are split.", "Coordinates of k are in the reciprocal axes of the conventional cell.", "The remaining notes are on the crystal's structure and ground state.", "In our tests on thirteen oxides of pentavalent V, the gap in r²SCAN was from 13% narrower than the measured one to 30% wider, and more often wider."], "structure": {"cell": {"a": 10.426, "b": 11.14, "c": 5.434, "beta": 120.9}, "sites": [["Be", "4e", 0, 0.2312, 0.25], ["V", "8f", 0.2376, 0.4142, 0.7234], ["O", "8f", 0.096, 0.1451, 0.1639], ["O", "8f", 0.1075, 0.3162, 0.5202], ["O", "8f", 0.2168, 0.4575, 1.0164]], "relaxed_in": "r²SCAN", "starting_structure": "a calculated one from the Alexandria database"}, "values": {"r²SCAN_gap_without_the_coupling_eV": 2.93, "r²SCAN_gap_with_the_coupling_eV": 2.93, "valence_top_at": "near k = (0.25, 1, −0.12)", "conduction_bottom_at": "zone-boundary point k = (0, 1, 0)", "valence_spin_splitting_meV": 0, "valence_spin_splitting_coefficient_α_eV_Å": 0, "conduction_spin_splitting_meV": 0, "conduction_spin_splitting_coefficient_α_eV_Å": 0}, "ground_state": {"method": "r²SCAN", "program": "dft", "energy_above_hull_meV_per_atom": 6, "magnetic_order": "none"}, "notes_on_the_results": {"notes": ["Without the coupling, neither edge is a threefold level that lies clear of the other bands, so no split-off energy is given."]}, "run_times": {"this_property": ["r²SCAN+SOC single point with band energies (18 atoms, 45 k-points, with a search for the band edges over many further k-points): 14 s on 16 vCPUs (AMD EPYC)."]}}